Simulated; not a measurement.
{"formula": "KTlRuBr6", "space_group": "P-31c", "property": "relaxed structure and formation energy", "method": {"name": "r²SCAN+rVV10", "program": "our DFT code"}, "notes": ["A learned potential took the relaxation's first steps, and DFT finished it. No distortion of lower symmetry was looked for, except any that an order of spins or orbitals brings, so the crystal may be unstable against one.", "The values with spin–orbit coupling rest on a further run, with no atom moved. All the others leave it out. In our tests on six compounds, our DFT code and VASP differed by 0.01 eV per atom on average in the coupling's effect on the formation energy.", "The hull is built from a list of measured and predicted phases of these elements, in the same method. Most of those were relaxed by a learned potential and then loosely by DFT, which in a few left the potential's cell as it was.", "In our tests the cohesive energies of 22 transition metals missed by 0.4 eV per atom on average, and a compound carries its elements' errors in proportion.", "Without spin–orbit coupling, which lowers free atoms of Tl, Pb, Bi and Po, the cohesive energy is too high.", "The formation energy is relative to bcc K, hcp Tl, hcp Ru and solid Br₂.", "Our list of phases has no other structure of this formula, so none was compared."], "caution": "Some of these results are doubtful; see the notes after them.", "values": {"formation_energy_eV_per_atom": -0.83, "energy_above_hull_meV_per_atom": 71, "cohesive_energy_eV_per_atom": 2.93, "band_gap_eV": 0.67, "gap_is_direct": false, "least_direct_gap_eV": 0.74, "density_g_per_cm3": 4.75, "volume_Å3_per_atom": 32.01, "magnetic_order": "none", "formation_energy_with_spin_orbit_eV_per_atom": -0.818, "band_gap_with_spin_orbit_eV": 0.67, "least_direct_gap_with_spin_orbit_eV": 0.72, "dimensions_of_bonding": 3, "is_polar": false, "nearest_neighbours_Å": {"Ru–Br": 2.5, "Tl–Br": 2.87, "K–Br": 3.19}, "neighbours": {"K": "6 Br at 3.19 Å [KBr₆ octahedron]", "Tl": "6 Br at 2.87 Å [TlBr₆ octahedron, angles 75 to 97°]", "Ru": "6 Br at 2.50 Å [RuBr₆ octahedron]", "Br": "1 Ru at 2.50 Å, 1 Tl at 2.87 Å and 1 K at 3.19 Å"}, "lowest_mixture_of_other_formulas": [{"formula": "K2RuBr6", "space_group": "I4/mmm", "share_of_atoms": 0.5, "formation_energy_eV_per_atom": -1.124, "structure_is_by_analogy": true}, {"formula": "Tl2RuBr6", "space_group": "P2_1/c", "share_of_atoms": 0.5, "formation_energy_eV_per_atom": -0.677, "structure_is_from": "Alexandria"}], "energy_above_that_mixture_meV_per_atom": 71}, "structure": {"cell": {"a": 7.067, "c": 13.321}, "sites": [["K", "2b", 0, 0, 0], ["Tl", "2c", "1/3", "2/3", 0.25], ["Ru", "2d", "2/3", "1/3", 0.25], ["Br", "12i", 0.0403, 0.3834, 0.6413]], "relaxed_in": "r²SCAN+rVV10", "before_relaxation": {"source": "a calculated one from the Alexandria database", "space_group": "P-31c", "cell": {"a": 7.289, "c": 13.807}, "sites": [["K", "2b", 0, 0, 0], ["Tl", "2c", "1/3", "2/3", 0.25], ["Ru", "2d", "2/3", "1/3", 0.25], ["Br", "12i", 0.0486, 0.3881, 0.6452]]}}, "notes_on_the_results": {"notes": ["With a gap as narrow as this crystal's, r²SCAN+rVV10 can put the wrong valley lowest, as it does in Ge.", "Through its 6 Br, Tl shares edges with 3 Ru. Through its 6 Br, Ru shares edges with 3 Tl. That count leaves out K.", "No moments survive from a start with parallel spins.", "The band gap is indirect, from a point near k = (0.5, 0, 0.33) to Γ. The least direct gap lies at a point near k = (0.46, −0.23, 0.41). Here k is in the reciprocal axes of the conventional cell.", "At its size, the gap in r²SCAN+rVV10 is typically 20 to 40% too narrow, by our tests, and can be under half the real one."], "on_the_method": {"known_error": "On compounds with a large volume per atom in our tests, it missed measured formation enthalpies by 0.06 eV per atom and volumes by 1.7% on average. Its competing phases and elements may have used any of our builds. Put on one zero, their energies agreed within 0.13 meV per atom in nine of ten, but about one magnetic run in fifty ended in another state."}}, "run_times": {"relaxation_and_ground_state": ["The learned potential PET-MAD, first guess at the structure, which DFT may not use (18 atoms): 16 s on 4 vCPUs (AMD EPYC).", "Our DFT code, r²SCAN+rVV10 single point, 3 runs (18 atoms): from 8 s (75 k-points) to 14 s (96 k-points) on 16 vCPUs (Intel Xeon), summing to 34 s.", "Our DFT code, r²SCAN+rVV10 single point (18 atoms, 32 k-points): 18 s on 4 vCPUs (Intel Xeon).", "Our DFT code, r²SCAN+rVV10 relaxation (18 atoms, 48 k-points, 6 steps): 21 s on 16 vCPUs (Intel Xeon).", "Our DFT code, r²SCAN+rVV10 single point with band energies, 3 runs (18 atoms, 48 k-points): from 8 s (bands at 12 k-points) to 16 s (bands at 27 k-points) on 16 vCPUs (Intel Xeon), summing to 39 s.", "Our DFT code, r²SCAN+rVV10+SOC single point with band energies (18 atoms, 32 k-points, bands at 12 k-points): 32 s on 16 vCPUs (Intel Xeon).", "Together these used 36 vCPU-minutes."]}}